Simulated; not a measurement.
{"title": "HCl replacing NH₂ on (*N)₂(*NH)Zr(NH₂), on β-Si₃N₄(0001) with 6.0 NH₂ and 6.0 NH per nm²", "sort": "exchange of an end group", "process": "chemical etching, by neutral molecules or atoms in a vacuum, with no ions, light or solvent", "equation": "(*N)₂(*NH)Zr(NH₂) + HCl(g) → (*N)₂(*NH)ZrCl + NH₃(g)", "notation": "A star marks an atom that is bound to the rest of the solid, a dot a dangling bond, and (g) one molecule or atom in the gas.", "surface": "β-Si₃N₄(0001) with 6.0 NH₂ and 6.0 NH per nm². Zr took the place of the reacting Si atom. The reacting atom also has a dative bond to *NH, which the step's equation leaves out.", "molecules": ["HCl, hydrogen chloride"], "series": [{"series": "A molecule breaks one of a surface atom's bonds (the proton's relay: none; the surface: β-Si₃N₄(0001) with 6.0 NH₂ and 6.0 NH per nm²; the site: 1; the bond: to NH₂; the atom's end groups: (NH₂); the atom's bonds to the solid: 3; the reacting element: Zr)", "what_changes": "the etchant", "here": "HCl"}, {"series": "A molecule breaks one of a surface atom's bonds (the etchant: HCl; the proton's relay: none; the surface: β-Si₃N₄(0001) with 6.0 NH₂ and 6.0 NH per nm²; the site: 1; the bond: to NH₂; the atom's end groups: (NH₂); the atom's bonds to the solid: 3)", "what_changes": "the reacting element", "here": "Zr"}], "method": {"slab": "The slab was cut from the bulk crystal, with five atomic planes. Its lowest layers are held at the bulk's places, and their cut bonds are capped with H. Its top was annealed with the learned potential PET-MAD-S 1.6, and r²SCAN+rVV10 then chose among several forms. For this record DFT relaxed all but the 60 held atoms of the slab's 159 (ZrSi₄₄N₆₉H₄₅), in a periodic cell of 13.16 by 13.16 Å at 120° (1.50 nm²) that is 25 Å high. The cell's sides and the held atoms' places were set beforehand, with our DFT code, another plane-wave PAW code.", "dft": "Plane-wave PAW DFT in VASP 6.6.1, with a cutoff of 500 eV, the Γ point alone, Gaussian smearing of 0.01 eV and a dipole correction. Each gas is one molecule in a box, at the same cutoff. The PAW datasets are VASP's Cl_h, H_GW, N_GW_new, Si and Zr_sv_GW, whose projectors are applied in real space on slabs. Structures were converged on r²SCAN+rVV10's own forces, to 0.03 eV/Å unless a doubt says otherwise, by our optimiser, in which a learned potential only chooses the next point. Each energy is then a single point from a fresh start, with its total moment held at a whole number. Where a closed shell on a slab had orbitals that polarise easily, or a narrow gap, a start with opposed moments was tried too, and a triplet if that won, if the gap was narrow or, in r²SCAN+rVV10, if one atom had filled and empty levels close together. A molecule with a small gap was tried at other total moments. Other methods began from r²SCAN+rVV10's moments, and on a slab kept an open shell's total. The lowest state is given, and that search can miss a lower one. The values in HSE06-D3(BJ), rev-vdW-DF2 and RPBE are such single points on r²SCAN+rVV10's structures, and not those methods' own minima or saddles. RPBE has no dispersion term, so can put a state that dispersion binds, as it does a large adsorbed molecule, far too high. Short launches in RPBE start each run, seed its spins, and print the charges of r²SCAN+rVV10's orbitals, which they then hold still. Their energies and forces, of which VASP can warn, aren't used. HSE06's exact exchange is on VASP's coarser grid (PRECFOCK = Fast), which by an estimate puts about 1% of such cases off by 0.02 to 0.05 eV, or over 10% of a small value.", "search": "Paths were searched with the potential PET-MAD (PET-MAD-S 1.6, learned from r²SCAN without spin), with D3(BJ) added. From 1 choice of reacting atoms it relaxed 153 poses with the bonds half made, tried to climb from 4 of them to saddles, and drove the bonds from 16 other starts, and found 16 paths, repeats included. 4 of the lowest paths were then tried in DFT. The record gives one that runs downhill from the gas if there is one, and otherwise the lowest, preferring those without side reactions. Each saddle has a negative curvature in DFT, and was followed down on both sides. A lower path, or another reaction altogether, may exist. Any barrier between the gas and the path's start wasn't searched for in DFT. Beside those counts, a second search from 23 new starts, with another learned potential, offered DFT two further paths. The lowest product was also sought by a second search, from new starts. Adsorbed forms were then sought again, by 144 relaxations on PET-MAD, this time also keeping those in which a proton passes to a base. Some began on the nearby NH₂ groups, which was only tried for hydrogen halides. DFT relaxed 3 of the new forms.", "clusters": "A value “on a cluster” is the slab's in HSE06-D3(BJ), plus the named method's less HSE06-D3(BJ)'s on H17ClN8Si3Zr, which is cut from each structure around the reacting atoms, with H on its 11 cut bonds. A gas is its own cluster. Those runs are PySCF's, all-electron and scalar-relativistic (X2C), with density fitting and no counterpoise correction. The functionals are in x2c-TZVPPall with added diffuse functions, and the VV10 and rVV10 terms are evaluated on densities that were converged without them. Whatever the cluster leaves out, such as most of a molecule's binding by dispersion, stays the hybrid's. As a test of the cut, the change from r²SCAN+rVV10 to HSE06-D3(BJ) in the reaction energy differs by 0.02 eV between cluster and slab, or 1% of that value. In six steps of deposition, ωB97M-V's values on a cluster lay a mean 0.07 eV (6%) from its values on the whole slab in our DFT code, mostly binding more, and 0.19 eV (25%) for one adsorption.", "zero_point_terms": "They are harmonic, from the vibrations of 13 atoms at and around the reacting bonds, with all the others held. DFT's are from central differences of 0.03 Å, which soften the turning of an X–H, so that a free H₂'s or HF's reads up to about 200i cm⁻¹. "}, "known_errors": ["Where 17 saddles from the same search were set against experiments, mostly for small molecules on silicon and metals, r²SCAN+rVV10's energy from the gas was off by 0.38 eV on average (70% of their mean size), and too low in 16. Against seven measured activation energies of eliminations from silanes, halodisilanes and germanes in the gas, r²SCAN+rVV10 with zero-point terms was off by 0.18 eV on average (8%), and missed our mark on the changes between like reactions (0.28 eV off, or about 100% of their mean size). On those molecules ωB97M-V (7%) and CCSD(T) (5%) met our marks. The highest step of one atom's removal didn't predict the measured activation energies of eight whole etches of Si and SiO₂, and missed our mark. Three of those, all by halogens or their atoms, had a stage for which no path to a stable product was found, and the other five were off by 0.8 eV on average (about 80%). These checks, and any counts of repeated searches, are from calculations in our DFT code, another code. The quickest 26 of 28 steps that were searched afresh in both codes had the same sort of outcome, though in one a search found only a part of the path. Their r²SCAN+rVV10 barriers and other energies differed by a mean 0.018 eV (under 2%), and by at most 0.05 eV but for two reaction energies (0.13 and 0.28 eV), whose searches probably found different products. The other 2 weren't compared.", "In a random 44 steps with a whole barrier, a harder search from another seed moved that by a mean 0.04 eV (3%), and lowered no highest saddle by over 0.05 eV, but in two it found only a barrier 0.3 or 0.5 eV (5 or 48%) higher. Of eight with a partial or stray path, it lowered one by 1.05 eV (75% of those barriers' mean). Of 11 with no barrier, it gave a saddle in one. ", "Energies are electronic ones, extrapolated to no smearing, with no zero-point, thermal or entropy terms and no spin–orbit coupling. They hold for this slab and coverage, and the slab's size wasn't varied for this case.", "A lower adsorbed form may still lie nearby. "], "doubts": ["The crystal's own narrow channels run straight through the slab, to its held back.", "Some of these results are doubtful; see the notes after them."], "reacting_bonds": {"mechanism_searched": "The reacting Zr atom gains Cl, and the N atom from which it parts gains H.", "site_and_mechanism": "directly", "bonds_to_form": ["Zr85–Cl160", "N133–H161"], "bonds_to_break": ["Cl160–H161", "Zr85–N133"]}, "outcome": "One saddle was found on the path. The step's largest rise is from the path's start to the products apart.", "values": [{"quantity": "barrier, for a later part of the step", "definition": "The energy of the saddle less that of the path's start.", "eV": {"r²SCAN+rVV10": 0.37, "HSE06-D3(BJ)": 0.35, "rev-vdW-DF2": 0.34, "RPBE": 0.21, "ωB97M-V on a cluster": 0.42}, "agreement": "The slab's 3 methods with dispersion span 0.03 eV, or 8% of r²SCAN+rVV10's value.", "zero_point_term_to_add_eV": {"r²SCAN+rVV10": -0.06}}, {"quantity": "saddle's energy from the gas, for a later part of the step", "definition": "The energy of the saddle less that of the reactants apart. It's negative where the saddle lies below the gas's level.", "eV": {"r²SCAN+rVV10": -1.72, "HSE06-D3(BJ)": -1.68, "rev-vdW-DF2": -1.58, "RPBE": -1.15, "ωB97M-V on a cluster": -1.61}, "agreement": "The slab's 3 methods with dispersion agree on the sign, and span 0.14 eV, or 8% of r²SCAN+rVV10's value. RPBE, without dispersion, has the same sign as r²SCAN+rVV10.", "zero_point_term_to_add_eV": {"r²SCAN+rVV10": 0.18}}, {"quantity": "reverse barrier, for a part of the step", "definition": "The energy of the saddle less that of the path's end.", "eV": {"r²SCAN+rVV10": 0.22, "HSE06-D3(BJ)": 0.27, "rev-vdW-DF2": 0.26, "RPBE": 0.4, "ωB97M-V on a cluster": 0.28}, "agreement": "The slab's 3 methods with dispersion span 0.05 eV, or 23% of r²SCAN+rVV10's value.", "zero_point_term_to_add_eV": {"r²SCAN+rVV10": 0.0}}, {"quantity": "largest rise", "definition": "Each method's own largest rise from one state to a later one, between the reactants and the products, among the states that it calculated. In r²SCAN+rVV10 it's from the path's start to the products apart.", "eV": {"r²SCAN+rVV10": 0.57, "HSE06-D3(BJ)": 0.5, "rev-vdW-DF2": 0.46, "RPBE": 0.21, "ωB97M-V on a cluster": 0.55}, "agreement": "The slab's 3 methods with dispersion span 0.11 eV, or 19% of r²SCAN+rVV10's value.", "zero_point_term_to_add_eV": {"r²SCAN+rVV10": -0.13}}, {"quantity": "reaction energy", "definition": "The energy of the products apart less that of the reactants apart. It's negative where the step releases energy. The surface after was relaxed from this path's end, and may not be in its lowest form.", "eV": {"r²SCAN+rVV10": -1.52, "HSE06-D3(BJ)": -1.53, "rev-vdW-DF2": -1.45, "RPBE": -1.47, "ωB97M-V on a cluster": -1.48}, "agreement": "The slab's 3 methods with dispersion agree on the sign, and span 0.08 eV, or 5% of r²SCAN+rVV10's value. RPBE, without dispersion, has the same sign as r²SCAN+rVV10.", "zero_point_term_to_add_eV": {"r²SCAN+rVV10": 0.11}}, {"quantity": "reaction energy before anything leaves", "definition": "The energy of the path's end less that of the reactants apart.", "eV": {"r²SCAN+rVV10": -1.94, "HSE06-D3(BJ)": -1.95, "rev-vdW-DF2": -1.84, "RPBE": -1.55, "ωB97M-V on a cluster": -1.89}, "agreement": "The slab's 3 methods with dispersion agree on the sign, and span 0.11 eV, or 6% of r²SCAN+rVV10's value. RPBE, without dispersion, has the same sign as r²SCAN+rVV10.", "zero_point_term_to_add_eV": {"r²SCAN+rVV10": 0.18}}, {"quantity": "desorption energy of what leaves", "definition": "The energy of the products apart less that of the path's end. It includes the surface's relaxation afterwards, and no barrier to it was searched for.", "eV": {"r²SCAN+rVV10": 0.42, "HSE06-D3(BJ)": 0.42, "rev-vdW-DF2": 0.39, "RPBE": 0.08, "ωB97M-V on a cluster": 0.41}, "agreement": "The slab's 3 methods with dispersion agree on the sign, and span 0.03 eV, or 7% of r²SCAN+rVV10's value. RPBE, without dispersion, has the same sign as r²SCAN+rVV10.", "zero_point_term_to_add_eV": {"r²SCAN+rVV10": -0.06}}], "rate_constants": {"about": "log₁₀ of rates in s⁻¹ over one saddle at one site, by harmonic transition-state theory. Each takes its method's energies, and r²SCAN+rVV10's quantum vibrations of the atoms that the zero-point terms cover, with those under 50 cm⁻¹ raised to that. The spread is that of the methods with dispersion. It isn't the whole error, since tunnelling, other paths, anharmonic motion and the other atoms' entropy are left out. None is given where a barrier is too low for the theory, or from a molecule that the method binds by under 3kT. They haven't been checked against measurements, and aren't rates of growth or etching.", "tables": [{"of": "From the path's start over the saddle. The molecule can desorb instead, so this doesn't rank gases by how readily they react. That saddle is only a later part's, and an earlier one may lie higher. The products lie above this saddle, so the whole step can be far slower.", "rates": [{"celsius": 25, "log10_per_second": {"r²SCAN+rVV10": 7.5, "HSE06-D3(BJ)": 7.8, "rev-vdW-DF2": 8.0, "RPBE": 10.2, "ωB97M-V on a cluster": 6.6}, "spread_in_decades": 1.4}, {"celsius": 250, "log10_per_second": {"r²SCAN+rVV10": 9.9, "HSE06-D3(BJ)": 10.1, "rev-vdW-DF2": 10.2, "RPBE": 11.4, "ωB97M-V on a cluster": 9.4}, "spread_in_decades": 0.8}, {"celsius": 600, "log10_per_second": {"r²SCAN+rVV10": 11.2, "HSE06-D3(BJ)": 11.3, "rev-vdW-DF2": 11.4, "RPBE": 12.2, "ωB97M-V on a cluster": 10.9}, "spread_in_decades": 0.5}]}, {"of": "Backwards from the path's end over the saddle. The molecule can desorb instead, so this doesn't rank gases by how readily they react. That saddle is only a later part's, and an earlier one may lie higher.", "rates": [{"celsius": 25, "log10_per_second": {"r²SCAN+rVV10": 8.1, "HSE06-D3(BJ)": 7.2, "rev-vdW-DF2": 7.3, "RPBE": null, "ωB97M-V on a cluster": 7.1}, "spread_in_decades": 1.0}, {"celsius": 250, "log10_per_second": {"r²SCAN+rVV10": 9.7, "HSE06-D3(BJ)": 9.2, "rev-vdW-DF2": 9.2, "RPBE": null, "ωB97M-V on a cluster": 9.1}, "spread_in_decades": 0.6}, {"celsius": 600, "log10_per_second": {"r²SCAN+rVV10": 10.6, "HSE06-D3(BJ)": 10.2, "rev-vdW-DF2": 10.3, "RPBE": null, "ωB97M-V on a cluster": 10.2}, "spread_in_decades": 0.4}]}]}, "notes": ["A separate search over sites and conformers found no product of this equation alone that lies more than 0.05 eV below this path's.", "The first search's path had its top at -1.72 eV from the reactants apart in r²SCAN+rVV10, and a saddle at which none of the step's bonds was clearly changing. So the search was repeated from another seed. That gave a path whose saddles and end reach -1.72 eV, and whose reaction energy, with any further reactions, is -1.52 eV. It was less sound or not clearly better, so this record gives the first. The first's reaction energy is -1.52 eV."], "states": {"about": "All of these are r²SCAN+rVV10's, unless a key names another method. An atom's number is its place in the cell, and a bonded neighbour is any atom within about 1.3 times the sum of the covalent radii, which at a saddle can be a mere contact. Energies count from the surface before the step, with any arriving gas far away. An imaginary wavenumber is from DFT's curvature along a direction that the optimiser's model gave, so its size is roughly a lower limit. Stiff vibrations are the harmonic ones above 1300 cm⁻¹, of the atoms around the reacting bonds alone. A slab's gap and edges are those of the whole thin slab at its k-points, surface states and underside included, so they aren't the material's own. Where a molecule has no bound empty level, its LUMO is a state of its box. The dipole is the whole cell's, and is positive where its positive end is on top. Bader's charges are from VASP's smooth valence density, in basins that critic2 found, and in tests lay up to 0.23 e from those of our DFT code (about 6% of Si's, and 10% of H's). ", "in_order": [{"state": "the surface before the step", "is": "a minimum", "lengths_Å": {"Zr85–N133": 2.1}, "stiff_vibrations_per_cm": [1523, 3383, 3428, 3436, 3484, 3579], "bonded_neighbours_Å": {"Zr85": "N79 2.06, N99 2.06, N94 2.07, N133 2.10, N100 2.64", "N133": "H139 1.01, H136 1.01, Zr85 2.10"}, "bader_charges_e": {"Zr85": 2.44, "N133": -1.47}, "gap_eV": {"r²SCAN+rVV10": 3.66, "HSE06-D3(BJ)": 4.14}, "band_edges_from_the_vacuum_eV": {"r²SCAN+rVV10": {"highest_filled": -4.28, "lowest_empty": -0.63}, "HSE06-D3(BJ)": {"highest_filled": -4.87, "lowest_empty": -0.73}}, "dipole_e_Å": 0.72}, {"state": "the arriving gas", "is": "a molecule of HCl", "lengths_Å": {"Cl160–H161": 1.28}, "stiff_vibrations_per_cm": [2979], "bonded_neighbours_Å": {"Cl160": "H161 1.28", "H161": "Cl160 1.28"}, "bader_charges_e": {"Cl160": -0.3, "H161": 0.3}, "homo_lumo_gap_eV": {"r²SCAN+rVV10": 7.79, "HSE06-D3(BJ)": 8.3}}, {"state": "the path's start", "is": "a minimum", "energy_eV": -2.09, "lengths_Å": {"Zr85–Cl160": 2.64, "N133–H161": 1.02, "Cl160–H161": 2.96, "Zr85–N133": 2.47}, "stiff_vibrations_per_cm": [1608, 1638, 3401, 3410, 3468, 3475, 3518, 3532], "bonded_neighbours_Å": {"Zr85": "N94 2.05, N99 2.07, N79 2.08, N133 2.47, N100 2.70, Cl160 2.64", "N133": "H139 1.02, H161 1.02, H136 1.02, Zr85 2.47", "Cl160": "Zr85 2.64", "H161": "N133 1.02"}, "bader_charges_e": {"Zr85": 2.44, "N133": -1.31, "Cl160": -0.78, "H161": 0.44, "sum over the atoms from the gas": -0.34}, "gap_eV": {"r²SCAN+rVV10": 3.63, "HSE06-D3(BJ)": 4.27}, "dipole_e_Å": 0.35}, {"state": "the saddle", "is": "a saddle", "energy_eV": -1.72, "lengths_Å": {"Zr85–Cl160": 2.53, "N133–H161": 1.02, "Cl160–H161": 3.77, "Zr85–N133": 3.52}, "angles_deg": {"H161–Cl160–Zr85": 85, "N133–Zr85–Cl160": 61, "Cl160–H161–N133": 49, "Zr85–N133–H161": 139}, "stiff_vibrations_per_cm": [1651, 1678, 3348, 3369, 3381, 3445, 3503, 3524], "bonded_neighbours_Å": {"Zr85": "N99 2.01, N79 2.05, N94 2.06, N100 2.72, Cl160 2.53", "N133": "H161 1.02, H139 1.02, H136 1.02", "Cl160": "Zr85 2.53", "H161": "N133 1.02"}, "bader_charges_e": {"Zr85": 2.4, "N133": -1.33, "Cl160": -0.76, "H161": 0.41}, "gap_eV": {"r²SCAN+rVV10": 3.56, "HSE06-D3(BJ)": 4.33}, "dipole_e_Å": 0.39}, {"state": "the path's end", "is": "a minimum", "energy_eV": -1.94, "lengths_Å": {"Zr85–Cl160": 2.49, "N133–H161": 1.02, "Cl160–H161": 4.23, "Zr85–N133": 5.09}, "stiff_vibrations_per_cm": [1641, 1663, 3205, 3249, 3339, 3399, 3507, 3552], "bonded_neighbours_Å": {"Zr85": "N79 2.04, N99 2.05, N94 2.05, N100 2.62, Cl160 2.49", "N133": "H161 1.02, H139 1.02, H136 1.02", "Cl160": "Zr85 2.49", "H161": "N133 1.02"}, "bader_charges_e": {"Zr85": 2.41, "N133": -1.27, "Cl160": -0.76, "H161": 0.4}, "gap_eV": {"r²SCAN+rVV10": 3.69, "HSE06-D3(BJ)": 4.33}, "dipole_e_Å": 0.44}, {"state": "the surface after the step", "is": "a minimum", "lengths_Å": {"Zr85–Cl160": 2.47}, "stiff_vibrations_per_cm": [3335, 3387, 3439], "bonded_neighbours_Å": {"Zr85": "N79 2.04, N99 2.05, N94 2.05, N100 2.63, Cl160 2.47", "Cl160": "Zr85 2.47"}, "bader_charges_e": {"Zr85": 2.41, "Cl160": -0.76}, "gap_eV": {"r²SCAN+rVV10": 3.73, "HSE06-D3(BJ)": 4.44}, "band_edges_from_the_vacuum_eV": {"r²SCAN+rVV10": {"highest_filled": -4.78, "lowest_empty": -1.05}, "HSE06-D3(BJ)": {"highest_filled": -5.38, "lowest_empty": -0.94}}, "dipole_e_Å": 0.3}, {"state": "the leaving gas", "is": "a molecule of NH₃", "lengths_Å": {"N133–H161": 1.01}, "stiff_vibrations_per_cm": [1662, 1662, 3443, 3565, 3565], "bonded_neighbours_Å": {"N133": "H161 1.01, H136 1.01, H139 1.01", "H161": "N133 1.01"}, "bader_charges_e": {"N133": -1.2, "H161": 0.39}, "homo_lumo_gap_eV": {"r²SCAN+rVV10": 6.21, "HSE06-D3(BJ)": 6.76}}]}, "structures": {"about": "Positions in Å of the reacting groups and the atoms that hold them, with the vacuum along +z. The minima and saddles are r²SCAN+rVV10's. The slab is periodic in its plane, so two bonded atoms may be printed a cell apart.", "the path's start": "N79 2.00 1.31 11.47; Zr85 1.81 1.88 13.46; N94 2.25 3.87 13.31; N99 -0.15 2.33 12.95; N100 4.40 2.38 12.91; N133 3.32 0.85 15.13; H136 4.15 0.35 14.81; H139 2.75 0.22 15.70; Cl160 0.68 1.85 15.85; H161 3.62 1.59 15.76", "the saddle": "N79 1.97 1.29 11.44; Zr85 1.73 1.88 13.39; N94 2.23 3.88 13.33; N99 -0.17 2.37 12.95; N100 4.37 2.35 12.94; N133 4.13 0.40 15.50; H136 4.32 -0.58 15.27; H139 3.18 0.43 15.88; Cl160 1.06 1.27 15.75; H161 4.74 0.66 16.27", "the path's end": "N79 2.01 1.30 11.43; Zr85 1.81 1.89 13.36; N94 2.23 3.89 13.29; N99 -0.16 2.34 13.00; N100 4.35 2.36 12.95; N133 5.30 -0.37 16.30; H136 4.64 -0.87 15.70; H139 4.74 0.36 16.74; Cl160 2.18 1.15 15.71; H161 5.56 -1.01 17.04"}, "notes_on_the_results": {"doubts": ["At the path's start Cl160–H161 parted already. No saddle was located for that, and one may lie higher.", "One of the potential's lowest adsorbed complexes reacted as DFT relaxed it, by this step or another, so there may be a way with no barrier.", "At the saddle none of the step's own bonds is clearly forming or breaking: each is either well beyond a bond's length or little changed by the unstable mode, in which H155 moves most. So it's either a very loose saddle or that of another motion on the way, such as a group's turning. Values that rest on it are this path's, and a better path may lie lower."]}, "run_times": ["search for the step's paths with the learned potential PET-MAD and D3(BJ), 2 runs (161 atoms): 3,406 to 5,216 s each on 16 vCPUs (AMD EPYC).", "starts for a second search with the learned potential PET-MAD and D3(BJ), 2 runs (161 atoms): 430 to 448 s each on 8 vCPUs (AMD EPYC).", "searches for saddles and their ends with a learned potential, and not DFT, 2 runs (161 atoms): 42 to 55 s each on one shared H100.", "single points on a second search's paths with the learned potential PET-MAD and D3(BJ), 2 runs (161 atoms): 328 to 462 s each on 4 vCPUs (AMD EPYC).", "search for the lowest product with the learned potential PET-MAD and D3(BJ), 2 runs (161 atoms): 224 to 477 s each on 16 vCPUs (AMD EPYC, Intel Xeon).", "first guesses at the step's saddles with the learned potential PET-MAD and D3(BJ) (161 atoms): 683 s on 16 vCPUs (AMD EPYC).", "relaxations with a learned potential, and not DFT (157 atoms): 24 s on one shared H100.", "checks of the proposed structures with the learned potential PET-MAD and D3(BJ) (161 atoms): 77 s on 8 vCPUs (AMD EPYC).", "search for adsorbed complexes with the learned potential PET-MAD and D3(BJ), 2 runs (161 atoms): 283 to 1,265 s each on 16 vCPUs (AMD EPYC).", "single points of a molecule or a capped cluster in HSE06-D3(BJ), ωB97M-V, r²SCAN+rVV10, in a triple-zeta basis, in PySCF, 5 runs (26 to 30 atoms): 297 to 389 s each on 16 vCPUs (AMD EPYC, Intel Xeon).", "single points of a molecule or a capped cluster in HSE06-D3(BJ), ωB97M-V, r²SCAN+rVV10, in a triple-zeta basis, in PySCF, 2 runs (2 to 4 atoms): 6 to 18 s each on 8 vCPUs (AMD EPYC, Intel Xeon)."]}